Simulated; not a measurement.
{"formula": "CaLaCuSe2S", "space_group": "Cmcm", "property": "band gap under pressure", "method": {"name": "r²SCAN, from cells of slightly less and more volume with the shape and atoms relaxed, at 0 K", "program": "dft", "known_error": "In our tests of r²SCAN on nine mostly stiff crystals without moments, the gap's dE/d ln V was on average 1.0 eV from the measured one and its dE/dP 7 meV per GPa, though a soft crystal's error per GPa can be many times that."}, "notes": ["The remaining notes are on the crystal's structure and ground state.", "r²SCAN puts Cu's and Ag's filled d levels too high, so such a compound's gap is typically 0.6 to 1.1 eV too narrow, and can close."], "caution": "Some of these results are doubtful; see the notes after them.", "values": {"gap_slope_with_pressure_meV_per_GPa": -18.6, "gap_slope_with_log_volume_eV": 0.98, "least_direct_gap_slope_with_log_volume_eV": 0.37, "hydrostatic_bulk_modulus_GPa": 52.8}, "structure": {"cell": {"a": 4.055, "b": 12.943, "c": 10.976}, "sites": [["Ca", "4c", 0, 0.2576, 0.25], ["La", "4a", 0, 0, 0], ["Cu", "4c", 0, 0.5228, 0.25], ["Se", "8f", 0, 0.3496, 0.5848], ["S", "4c", 0, 0.9208, 0.25]], "relaxed_in": "r²SCAN", "starting_structure": "a calculated one from the Open Quantum Materials Database"}, "ground_state": {"method": "r²SCAN", "program": "dft", "energy_above_hull_meV_per_atom": 74, "band_gap_eV": 1.42, "magnetic_order": "none"}, "notes_on_the_results": {"notes": ["With 2% less and more volume (steps of 0.02 in ln V), and the shape and atoms relaxed, the pressure changes by +1.11 and −1.00 GPa, which is a bulk modulus of 52.8 GPa. Each 1% of volume changes a by 0.26%, b by 0.39% and c by 0.34%.", "The r²SCAN gap changes by −20 meV when squeezed and by +19 meV when stretched, so dE/d ln V is 0.98 eV and dE/dP is −18.6 meV per GPa.", "The least direct gap changes by −8 meV when squeezed and by +6 meV when stretched, so its dE/d ln V is 0.37 eV and its dE/dP is −7.0 meV per GPa.", "A slope of under 1 eV in the volume is within the method's error, so even its sign is unsure."]}, "run_times": {"this_property": ["r²SCAN relaxation in a fixed cell, 6 runs (12 atoms, 162 k-points): from 12 s (1 step) to 30 s (5 steps) on 16 vCPUs (AMD EPYC), summing to 2.0 min.", "r²SCAN single point with band energies, 3 runs (12 atoms, bands at 33 k-points): from 18 s (40 k-points) to 20 s (48 k-points) on 4 vCPUs (AMD EPYC), summing to 58 s.", "Together these used 36 vCPU-minutes."]}}